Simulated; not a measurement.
{"series": "Ions by the loss of NEt2 from MMe2(NEt2), in the gas", "what_changes": "the central atom, M", "about": "These values are gathered from the members' own records, and the series may have further members that aren't given here. A pair of members is compared in the methods that have both. The methods disagree on it if two put it in opposite orders, each by more than any stated margin, and it's otherwise too close to tell if one is within that margin. Signs are counted likewise. A percentage is null where the mean size is within the margin. Agreement between methods doesn't show that they're right.", "quantities": [{"quantity": "the threshold at 0 K of dissociative attachment, with the electron on what is lost, in eV", "methods_and_checks": ["A threshold is the least energy that an electron has to bring for the parts at rest, with no barrier or resonance calculated, and a negative one means that the step gives out energy. Single points in PySCF, in a triple-zeta basis with diffuse functions (quadruple zeta for CCSD(T)), on ωB97X-D3(BJ) structures, with a shared spin–orbit shift and, unless the value is vertical, zero-point energy. A member may never have been made. Each ion has the lowest form that any start reached. Other isomers weren't searched for, and may lie lower. Thresholds of attachment aren't checked against measurements."], "members": [{"member": "e⁻ + BMe2(NEt2) → BMe2 + NEt2⁻", "ωB97M-V": 4.65, "PBE0-D3(BJ)": 4.48, "r²SCAN-D4": 4.25, "B2GP-PLYP-D3(BJ)": 4.56, "CCSD(T)": 4.6}, {"member": "e⁻ + AlMe2(NEt2) → AlMe2 + NEt2⁻", "ωB97M-V": 3.44, "PBE0-D3(BJ)": 3.22, "r²SCAN-D4": 3.12, "B2GP-PLYP-D3(BJ)": 3.37, "CCSD(T)": 3.39}, {"member": "e⁻ + GaMe2(NEt2) → GaMe2 + NEt2⁻", "ωB97M-V": 2.7, "PBE0-D3(BJ)": 2.64, "r²SCAN-D4": 2.53, "B2GP-PLYP-D3(BJ)": 2.8}, {"member": "e⁻ + InMe2(NEt2) → InMe2 + NEt2⁻", "ωB97M-V": 2.0, "PBE0-D3(BJ)": 1.92, "r²SCAN-D4": 1.78, "B2GP-PLYP-D3(BJ)": 2.05}, {"member": "e⁻ + SiMe2(NEt2) → SiMe2 + NEt2⁻", "ωB97M-V": 2.07, "PBE0-D3(BJ)": 2.35, "r²SCAN-D4": 2.33, "B2GP-PLYP-D3(BJ)": 2.27, "CCSD(T)": 2.16}, {"member": "e⁻ + PMe2(NEt2) → PMe2 + NEt2⁻", "ωB97M-V": 2.29, "PBE0-D3(BJ)": 2.18, "r²SCAN-D4": 1.96, "B2GP-PLYP-D3(BJ)": 2.22, "CCSD(T)": 2.24}, {"member": "e⁻ + AsMe2(NEt2) → AsMe2 + NEt2⁻", "ωB97M-V": 1.69, "PBE0-D3(BJ)": 1.67, "r²SCAN-D4": 1.49, "B2GP-PLYP-D3(BJ)": 1.72, "CCSD(T)": 1.72}, {"member": "e⁻ + SbMe2(NEt2) → SbMe2 + NEt2⁻", "ωB97M-V": 1.51, "PBE0-D3(BJ)": 1.49, "r²SCAN-D4": 1.32, "B2GP-PLYP-D3(BJ)": 1.55, "CCSD(T)": 1.53}], "agreement": {"margin": 0.05, "all methods": {"on_each_member's_sign": {"agree": 8, "disagree": 0}, "on_each_pair's_order": {"agree": 27, "disagree": 1}}, "PBE0-D3(BJ) against ωB97M-V": {"on_each_member's_sign": {"agree": 8, "disagree": 0}, "on_each_pair's_order": {"agree": 27, "disagree": 1}, "mean_difference": -0.05, "mean_absolute_difference_as_percent_of_the_mean_size": 4.7, "mean_absolute_difference_in_changes_between_members_as_percent_of_their_mean_size": 13.7}, "r²SCAN-D4 against ωB97M-V": {"on_each_member's_sign": {"agree": 8, "disagree": 0}, "on_each_pair's_order": {"agree": 27, "disagree": 1}, "mean_difference": -0.196, "mean_absolute_difference_as_percent_of_the_mean_size": 10.3, "mean_absolute_difference_in_changes_between_members_as_percent_of_their_mean_size": 17.6}, "B2GP-PLYP-D3(BJ) against ωB97M-V": {"on_each_member's_sign": {"agree": 8, "disagree": 0}, "on_each_pair's_order": {"agree": 27, "disagree": 0, "too_close_to_tell": 1}, "mean_difference": 0.0237, "mean_absolute_difference_as_percent_of_the_mean_size": 3.2, "mean_absolute_difference_in_changes_between_members_as_percent_of_their_mean_size": 9.8}, "CCSD(T) against ωB97M-V": {"on_each_member's_sign": {"agree": 6, "disagree": 0}, "on_each_pair's_order": {"agree": 15, "disagree": 0}, "mean_difference": -0.00167, "mean_absolute_difference_as_percent_of_the_mean_size": 1.9, "mean_absolute_difference_in_changes_between_members_as_percent_of_their_mean_size": 4.8}}}, {"quantity": "the threshold at 0 K of dissociative ionisation, in eV", "methods_and_checks": ["A threshold is the least energy that an electron has to bring for the parts at rest, with no barrier or resonance calculated, and a negative one means that the step gives out energy. Single points in PySCF, in a triple-zeta basis with diffuse functions (quadruple zeta for CCSD(T)), on ωB97X-D3(BJ) structures, with a shared spin–orbit shift and, unless the value is vertical, zero-point energy. A member may never have been made. Each ion has the lowest form that any start reached. Other isomers weren't searched for, and may lie lower. The check that follows covers only the members that are marked as within it. On 16 measured thresholds of dissociative ionisation (of halomethanes, three hydrides and three carbonyls), ωB97M-V is off by a mean of 0.25 eV (2.1%), which passes the limit of 3% that was set beforehand, as do its trends."], "members": [{"member": "e⁻ + BMe2(NEt2) → BMe2⁺ + NEt2 + 2 e⁻", "ωB97M-V": 11.17, "PBE0-D3(BJ)": 11.13, "r²SCAN-D4": 10.96, "B2GP-PLYP-D3(BJ)": 11.22, "CCSD(T)": 11.4}, {"member": "e⁻ + AlMe2(NEt2) → AlMe2⁺ + NEt2 + 2 e⁻", "ωB97M-V": 10.1, "PBE0-D3(BJ)": 10.0, "r²SCAN-D4": 9.98, "B2GP-PLYP-D3(BJ)": 10.15, "CCSD(T)": 10.29}, {"member": "e⁻ + GaMe2(NEt2) → GaMe2⁺ + NEt2 + 2 e⁻", "ωB97M-V": 9.25, "PBE0-D3(BJ)": 9.13, "r²SCAN-D4": 9.14, "B2GP-PLYP-D3(BJ)": 9.34}, {"member": "e⁻ + InMe2(NEt2) → InMe2⁺ + NEt2 + 2 e⁻", "ωB97M-V": 8.47, "PBE0-D3(BJ)": 8.3, "r²SCAN-D4": 8.28, "B2GP-PLYP-D3(BJ)": 8.5}, {"member": "e⁻ + SiMe2(NEt2) → SiMe2⁺ + NEt2 + 2 e⁻", "ωB97M-V": 10.48, "PBE0-D3(BJ)": 10.49, "r²SCAN-D4": 10.41, "B2GP-PLYP-D3(BJ)": 10.58, "CCSD(T)": 10.74}, {"member": "e⁻ + PMe2(NEt2) → PMe2⁺ + NEt2 + 2 e⁻", "ωB97M-V": 10.72, "PBE0-D3(BJ)": 10.73, "r²SCAN-D4": 10.6, "B2GP-PLYP-D3(BJ)": 10.81, "CCSD(T)": 10.92}, {"member": "e⁻ + AsMe2(NEt2) → AsMe2⁺ + NEt2 + 2 e⁻", "ωB97M-V": 10.12, "PBE0-D3(BJ)": 10.11, "r²SCAN-D4": 10.04, "B2GP-PLYP-D3(BJ)": 10.22, "CCSD(T)": 10.32}, {"member": "e⁻ + SbMe2(NEt2) → SbMe2⁺ + NEt2 + 2 e⁻", "ωB97M-V": 9.65, "PBE0-D3(BJ)": 9.59, "r²SCAN-D4": 9.53, "B2GP-PLYP-D3(BJ)": 9.7, "CCSD(T)": 9.76}], "agreement": {"margin": 0.05, "all methods": {"on_each_member's_sign": {"agree": 8, "disagree": 0}, "on_each_pair's_order": {"agree": 27, "disagree": 0, "too_close_to_tell": 1}}, "PBE0-D3(BJ) against ωB97M-V": {"on_each_member's_sign": {"agree": 8, "disagree": 0}, "on_each_pair's_order": {"agree": 27, "disagree": 0, "too_close_to_tell": 1}, "mean_difference": -0.06, "mean_absolute_difference_as_percent_of_the_mean_size": 0.7, "mean_absolute_difference_in_changes_between_members_as_percent_of_their_mean_size": 7.6}, "r²SCAN-D4 against ωB97M-V": {"on_each_member's_sign": {"agree": 8, "disagree": 0}, "on_each_pair's_order": {"agree": 27, "disagree": 0, "too_close_to_tell": 1}, "mean_difference": -0.128, "mean_absolute_difference_as_percent_of_the_mean_size": 1.3, "mean_absolute_difference_in_changes_between_members_as_percent_of_their_mean_size": 5.4}, "B2GP-PLYP-D3(BJ) against ωB97M-V": {"on_each_member's_sign": {"agree": 8, "disagree": 0}, "on_each_pair's_order": {"agree": 27, "disagree": 0, "too_close_to_tell": 1}, "mean_difference": 0.07, "mean_absolute_difference_as_percent_of_the_mean_size": 0.7, "mean_absolute_difference_in_changes_between_members_as_percent_of_their_mean_size": 3.1}, "CCSD(T) against ωB97M-V": {"on_each_member's_sign": {"agree": 6, "disagree": 0}, "on_each_pair's_order": {"agree": 14, "disagree": 0, "too_close_to_tell": 1}, "mean_difference": 0.198, "mean_absolute_difference_as_percent_of_the_mean_size": 1.9, "mean_absolute_difference_in_changes_between_members_as_percent_of_their_mean_size": 8.9}}}, {"quantity": "the threshold at 0 K of dissociative attachment, with the electron on what remains, in eV", "methods_and_checks": ["A threshold is the least energy that an electron has to bring for the parts at rest, with no barrier or resonance calculated, and a negative one means that the step gives out energy. Single points in PySCF, in a triple-zeta basis with diffuse functions (quadruple zeta for CCSD(T)), on ωB97X-D3(BJ) structures, with a shared spin–orbit shift and, unless the value is vertical, zero-point energy. A member may never have been made. Each ion has the lowest form that any start reached. Other isomers weren't searched for, and may lie lower. Thresholds of attachment aren't checked against measurements."], "members": [{"member": "e⁻ + BMe2(NEt2) → BMe2⁻ + NEt2", "ωB97M-V": 5.25, "PBE0-D3(BJ)": 5.17, "r²SCAN-D4": 5.0, "B2GP-PLYP-D3(BJ)": 5.27, "CCSD(T)": 5.17}, {"member": "e⁻ + AlMe2(NEt2) → AlMe2⁻ + NEt2", "ωB97M-V": 3.17, "PBE0-D3(BJ)": 3.03, "r²SCAN-D4": 3.0, "B2GP-PLYP-D3(BJ)": 3.24, "CCSD(T)": 3.14}, {"member": "e⁻ + GaMe2(NEt2) → GaMe2⁻ + NEt2", "ωB97M-V": 2.38, "PBE0-D3(BJ)": 2.34, "r²SCAN-D4": 2.25, "B2GP-PLYP-D3(BJ)": 2.53}, {"member": "e⁻ + InMe2(NEt2) → InMe2⁻ + NEt2", "ωB97M-V": 1.43, "PBE0-D3(BJ)": 1.34, "r²SCAN-D4": 1.21, "B2GP-PLYP-D3(BJ)": 1.48}, {"member": "e⁻ + SiMe2(NEt2) → SiMe2⁻ + NEt2", "ωB97M-V": 2.41, "PBE0-D3(BJ)": 2.38, "r²SCAN-D4": 2.27, "B2GP-PLYP-D3(BJ)": 2.53, "CCSD(T)": 2.45}, {"member": "e⁻ + PMe2(NEt2) → PMe2⁻ + NEt2", "ωB97M-V": 2.35, "PBE0-D3(BJ)": 2.29, "r²SCAN-D4": 2.11, "B2GP-PLYP-D3(BJ)": 2.38, "CCSD(T)": 2.34}, {"member": "e⁻ + AsMe2(NEt2) → AsMe2⁻ + NEt2", "ωB97M-V": 1.72, "PBE0-D3(BJ)": 1.68, "r²SCAN-D4": 1.52, "B2GP-PLYP-D3(BJ)": 1.79, "CCSD(T)": 1.75}, {"member": "e⁻ + SbMe2(NEt2) → SbMe2⁻ + NEt2", "ωB97M-V": 1.34, "PBE0-D3(BJ)": 1.29, "r²SCAN-D4": 1.16, "B2GP-PLYP-D3(BJ)": 1.42, "CCSD(T)": 1.37}], "agreement": {"margin": 0.05, "all methods": {"on_each_member's_sign": {"agree": 8, "disagree": 0}, "on_each_pair's_order": {"agree": 25, "disagree": 0, "too_close_to_tell": 3}}, "PBE0-D3(BJ) against ωB97M-V": {"on_each_member's_sign": {"agree": 8, "disagree": 0}, "on_each_pair's_order": {"agree": 25, "disagree": 0, "too_close_to_tell": 3}, "mean_difference": -0.0663, "mean_absolute_difference_as_percent_of_the_mean_size": 2.6, "mean_absolute_difference_in_changes_between_members_as_percent_of_their_mean_size": 3.0}, "r²SCAN-D4 against ωB97M-V": {"on_each_member's_sign": {"agree": 8, "disagree": 0}, "on_each_pair's_order": {"agree": 25, "disagree": 0, "too_close_to_tell": 3}, "mean_difference": -0.191, "mean_absolute_difference_as_percent_of_the_mean_size": 7.6, "mean_absolute_difference_in_changes_between_members_as_percent_of_their_mean_size": 4.0}, "B2GP-PLYP-D3(BJ) against ωB97M-V": {"on_each_member's_sign": {"agree": 8, "disagree": 0}, "on_each_pair's_order": {"agree": 26, "disagree": 0, "too_close_to_tell": 2}, "mean_difference": 0.0737, "mean_absolute_difference_as_percent_of_the_mean_size": 2.9, "mean_absolute_difference_in_changes_between_members_as_percent_of_their_mean_size": 3.8}, "CCSD(T) against ωB97M-V": {"on_each_member's_sign": {"agree": 6, "disagree": 0}, "on_each_pair's_order": {"agree": 15, "disagree": 0}, "mean_difference": -0.00333, "mean_absolute_difference_as_percent_of_the_mean_size": 1.4, "mean_absolute_difference_in_changes_between_members_as_percent_of_their_mean_size": 3.4}}}]}